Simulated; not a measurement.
{"formula": "Fe5V(PO4)6", "space_group": "P1", "property": "band gap", "method": {"name": "HSE06, without phonons or spin–orbit coupling", "program": "dft", "known_error": "In our tests on 44 magnetic insulators of 3d metals, HSE06 missed the measured gap, mostly an edge of absorption, by 0.7 eV on average, and was usually too wide."}, "notes": ["HSE06 can hold up moments and open a false gap in a compound that is really a metal, as many with one d electron or a mixed valence are.", "Coordinates of k are in the reciprocal axes of the conventional cell.", "The remaining notes are on the crystal's structure and ground state.", "r²SCAN+U can choose the wrong magnetic order, or give one to a crystal that really has none.", "With a U, an order of the d orbitals can distort a crystal far more than it really does."], "caution": "The crystal's structure or ground state is in some doubt; see the notes after the results.", "values": {"band_gap_eV": 1.38, "gap_type": "direct", "valence_top_at": "zone-boundary point k = (0, 0, 0.5)", "conduction_bottom_at": "zone-boundary point k = (0, 0, 0.5)", "least_direct_gap_eV": 1.38, "sizes_of_the_largest_moments_within_atomic_spheres_μB": {"Fe": 4.15, "V": 0.79}}, "structure": {"cell": {"a": 8.368, "b": 8.393, "c": 8.41, "alpha": 61.24, "beta": 61.39, "gamma": 61.41}, "sites": [["Fe", "1a", 0, 0, 0], ["Fe", "1a", 0.1406, 0.142, 0.1437], ["Fe", "1a", 0.4956, 0.4962, 0.4966], ["Fe", "1a", 0.6413, 0.6418, 0.6428], ["Fe", "1a", 0.7884, 0.7899, 0.7911], ["V", "1a", 0.2842, 0.286, 0.2869], ["P", "1a", 0.0948, 0.3949, 0.6845], ["P", "1a", 0.1905, 0.8942, 0.6007], ["P", "1a", 0.3947, 0.6838, 0.0953], ["P", "1a", 0.5977, 0.1908, 0.8958], ["P", "1a", 0.684, 0.0962, 0.3957], ["P", "1a", 0.8932, 0.6005, 0.1933], ["O", "1a", 0.0317, 0.8301, 0.6352], ["O", "1a", 0.0498, 0.3987, 0.216], ["O", "1a", 0.0814, 0.2384, 0.8811], ["O", "1a", 0.1443, 0.3228, 0.524], ["O", "1a", 0.1484, 0.9629, 0.7563], ["O", "1a", 0.2115, 0.053, 0.4006], ["O", "1a", 0.2405, 0.882, 0.0793], ["O", "1a", 0.2461, 0.4731, 0.6399], ["O", "1a", 0.3214, 0.5239, 0.1431], ["O", "1a", 0.3903, 0.7334, 0.5876], ["O", "1a", 0.3958, 0.2116, 0.0533], ["O", "1a", 0.472, 0.6372, 0.2475], ["O", "1a", 0.524, 0.1458, 0.3218], ["O", "1a", 0.5537, 0.6897, 0.8958], ["O", "1a", 0.5854, 0.3906, 0.735], ["O", "1a", 0.633, 0.0329, 0.8311], ["O", "1a", 0.6387, 0.2469, 0.4738], ["O", "1a", 0.6901, 0.8956, 0.5533], ["O", "1a", 0.7315, 0.5872, 0.3923], ["O", "1a", 0.7529, 0.1481, 0.9667], ["O", "1a", 0.8295, 0.6373, 0.034], ["O", "1a", 0.8825, 0.0831, 0.2405], ["O", "1a", 0.8943, 0.5527, 0.691], ["O", "1a", 0.9632, 0.7551, 0.1535]], "relaxed_in": "r²SCAN+U (U = 2.5 eV on Fe and 1 eV on V)", "starting_structure": "a calculated one from the Materials Project"}, "ground_state": {"method": "r²SCAN+U", "program": "dft", "energy_above_hull_meV_per_atom": 26, "band_gap_eV": 0.87, "magnetic_order": "ferrimagnetic"}, "notes_on_the_results": {"notes": ["Both edges belong to the minority spin.", "The remaining notes are on the crystal's structure and ground state.", "The crystal's structure is within 0.1 Å of space group R3.", "The crystal's relaxation began in space group R3 with 36 atoms in the primitive cell, and didn't keep that symmetry."]}, "run_times": {"this_property": ["HSE06 single point with band energies (36 atoms, 3×3×3 k-mesh, bands at 9 k-points, spin-polarised): 3.4 min on 32 vCPUs (AMD EPYC)."]}}